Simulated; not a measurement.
{"material": "amorphous SiO₂/largely crystalline HfO₂ with an oxide layer of 50% Al and 50% Ga", "family": "dipole layers between amorphous silica and largely crystalline hafnia", "design": {"dopant": "Ga", "codopant": "Al", "share": 50}, "added_cations_1e14_per_cm2": {"Al": 3.63, "Ga": 3.63}, "method": "Learned potentials made this structure. NEP89 quenched the two films, and PET-MAD relaxed them, and then, with every mass set to 25 u, melted the middle of the stack at 5000 K, held it at 3200 K for 4.5 ps, cooled it to 1400 K in 9 ps and then to 100 K, and relaxed it. r²SCAN at 500 eV (PAW, Γ point, dipole correction) then relaxed it for up to 12 steps, towards 0.12 eV/Å. Atoms tagged 0 stayed where the potentials put them, and those tagged 2 moved as one body. The undoped stacks' and crystalline oxides' values were calculated beforehand in the DFT code, with the same PAW files. A threshold shift is the vacuum step of a blank, which is the same stack with a layer of HfO₂, less this stack's.", "check_against_measurements": "This method missed its check: for six elements, differences between mean shifts were 0.32 V off, where 0.25 was allowed and predicting no change gives 0.44. That supports a large change's direction, and not its size. The other quantities are unchecked. Measured with Al alone, in other stacks: +40 mV for each 10¹⁴/cm² (Suarez-Segovia et al., IEEE Electron Device Letters), and +0.12 V for 0.56 nm of its oxide (Zheng et al., IEEE Transactions on Electron Devices, 2022). No measured shift was compared for Ga.", "limits": "There is no silicon channel, gate metal or fixed charge, and the layer was put at the interface by hand. The potentials have no explicit long-range electrostatics. PET-MAD's energies favour large dipoles more than r²SCAN's do, so it probably exaggerates differences between layers. The slab's free faces can set its gap. The melt's height is fixed by an assumed volume for each oxide, which the added thickness mostly repeats.", "note": "This is one small glass. Its step scatters from glass to glass by 0.6 to 1.2 V, depending on the layer, so only the mean of many is a prediction. A state's shares are as the DFT code divides it among the atoms, and another division would give other shares.", "zero_of_the_shifts": "The blank only adds HfO₂ to HfO₂, which should shift nothing, yet its vacuum step lies 0.26 ± 0.05 V from that of the stack with no layer, for an unknown cause. So the zero of these shifts is unsure by about that much, and those from the blank were mostly more negative than the measured ones.", "threshold_shift_of_all_cells_V": {"mean": 0.173, "standard_error": 0.076, "cells": 128, "mean_from_the_stack_with_no_layer": 0.437}, "r2SCAN": {"vacuum_step_hafnia_less_silica_eV": -1.297, "slab_gap_eV": 3.947, "highest_filled_state_shares": {"Si": 0.0, "O": 0.95, "Hf": 0.05, "Al": 0.0, "Ga": 0.0}, "lowest_empty_state_shares": {"Si": 0.09, "O": 0.53, "Hf": 0.02, "Al": 0.01, "Ga": 0.35}, "threshold_shift_V": -0.176, "largest_force_left_eV_per_angstrom": 0.08, "dopants": {"Al": {"effective_coordination_number": 4.51, "oxygen_bond_angstrom": 1.824, "share_of_its_oxygens_on_Si": 0.31, "share_of_its_oxygens_on_Hf": 0.62}, "Ga": {"effective_coordination_number": 3.67, "oxygen_bond_angstrom": 1.834, "share_of_its_oxygens_on_Si": 0.38, "share_of_its_oxygens_on_Hf": 0.56}}, "Si_O_Si_bridges": 42, "oxygens_on_one_Si": 12, "O_O_bonds": 0}, "structure_from_the_learned_potentials": {"cell_angstrom": [10.5, 10.5, 29.0], "elements": "Si Si O O O O O Si O O Si O O O Si O O O Si O O Si Si O O O O Si O O O O Si O Si O Si O Si O O O O O Si O Si Si Si O O Si Si O O O O O O Si O O O O O Si O Si Si O Si O O O O Hf O Hf Hf Hf O O O O O O Hf Hf Hf O O O Hf Hf Hf O O O O O Hf O O O O Hf Hf O O Hf O Hf O O O Hf Hf O O O Hf Hf O O Hf O Hf Hf O Hf O Hf O O O O O O O O O O O O Al O Ga O O Ga O Al O Al O O O O O O O Ga Al Ga", "tags": "00011101010000001100100100011011000111101101111110000000010110110001011022212212211211211212211211212222111122221212121212111122212211111111222211111111111111111111", "positions_angstrom": [[7.484, 8.54, 6.431], [7.099, 0.85, 6.419], [1.597, 6.34, 6.088], [5.709, 0.22, 12.053], [5.332, 4.169, 12.273], [8.353, 0.076, 11.672], [4.735, 9.194, 9.097], [1.548, 10.048, 12.508], [6.748, 2.186, 5.553], [0.489, 10.362, 11.333], [2.865, 2.581, 6.556], [6.34, 3.605, 7.663], [8.898, 7.745, 6.477], [1.711, 3.65, 6.119], [1.023, 4.974, 6.73], [5.766, 0.5, 7.319], [2.776, 4.45, 12.982], [7.894, 4.714, 12.206], [5.43, 6.338, 6.194], [4.28, 2.982, 5.916], [7.049, 2.404, 11.275], [6.027, 9.98, 8.569], [9.657, 0.68, 8.249], [5.929, 2.758, 17.1], [5.428, 6.012, 7.809], [2.886, 7.628, 8.045], [1.308, 4.886, 8.332], [3.893, 4.813, 11.885], [1.079, 6.521, 10.732], [9.919, 5.189, 6.538], [6.722, 0.349, 9.7], [9.506, 5.743, 16.235], [6.574, 5.019, 8.446], [10.076, 2.051, 9.044], [5.82, 3.424, 6.122], [1.606, 2.648, 10.344], [6.965, 0.801, 11.214], [1.439, 0.789, 13.47], [0.217, 7.216, 11.969], [6.456, 7.503, 5.764], [3.859, 1.606, 10.794], [10.08, 4.533, 10.065], [7.07, 8.876, 7.979], [1.384, 8.287, 12.664], [6.714, 4.0, 11.449], [6.498, 4.719, 10.003], [5.403, 4.199, 16.548], [4.208, 0.81, 12.209], [9.542, 9.765, 10.909], [3.097, 2.569, 8.155], [2.08, 8.963, 5.959], [1.762, 10.338, 6.79], [2.645, 7.499, 6.44], [8.332, 1.097, 7.439], [2.472, 10.2, 8.233], [7.482, 9.965, 5.619], [10.321, 6.966, 8.489], [2.446, 8.693, 10.333], [4.007, 6.961, 5.751], [0.476, 5.761, 9.422], [3.217, 9.915, 12.323], [2.395, 1.121, 6.035], [9.429, 9.978, 9.318], [3.6, 4.21, 10.362], [0.201, 0.15, 7.119], [9.241, 6.435, 7.368], [7.943, 5.784, 8.059], [0.05, 2.961, 10.333], [3.154, 8.936, 8.967], [9.561, 8.204, 11.391], [3.103, 2.747, 9.82], [5.884, 4.93, 5.466], [5.561, 4.181, 21.517], [5.564, 7.682, 21.51], [8.089, 0.688, 21.711], [0.079, 7.693, 19.411], [8.086, 7.686, 21.708], [4.305, 0.681, 23.094], [5.356, 0.787, 19.437], [9.554, 4.184, 23.106], [2.835, 7.678, 21.701], [4.193, 9.618, 19.292], [4.07, 5.914, 19.689], [0.314, 0.694, 21.513], [10.248, 6.024, 12.89], [1.298, 7.568, 17.722], [4.306, 4.179, 23.1], [5.097, 4.105, 19.52], [0.258, 0.643, 19.365], [5.595, 2.433, 23.474], [9.218, 7.75, 17.74], [0.31, 4.181, 21.523], [9.555, 7.684, 23.095], [7.958, 6.04, 18.015], [0.011, 4.279, 19.451], [3.155, 2.427, 23.529], [0.406, 8.669, 15.283], [3.791, 0.219, 16.714], [0.346, 9.436, 23.457], [8.527, 2.495, 16.49], [1.723, 9.432, 21.99], [0.313, 7.68, 21.512], [2.839, 0.684, 21.704], [3.156, 9.429, 23.515], [1.414, 5.892, 19.798], [7.945, 9.463, 18.325], [2.634, 5.886, 17.937], [9.878, 0.918, 14.788], [8.405, 5.939, 23.528], [9.558, 0.685, 23.098], [5.566, 0.691, 21.515], [1.719, 2.431, 22.003], [6.599, 5.254, 16.639], [5.594, 9.432, 23.462], [8.786, 4.021, 18.292], [6.971, 5.934, 22.0], [10.057, 3.838, 16.236], [8.086, 4.185, 21.72], [1.055, 2.462, 19.851], [3.156, 5.934, 23.526], [5.226, 7.638, 19.354], [6.973, 9.436, 21.998], [4.145, 2.367, 19.539], [2.411, 5.716, 15.927], [4.804, 1.491, 15.525], [6.733, 2.612, 19.758], [4.304, 7.679, 23.09], [1.718, 5.929, 22.002], [8.408, 9.435, 23.526], [2.759, 9.393, 17.883], [0.345, 5.936, 23.474], [6.971, 2.435, 22.005], [6.73, 7.796, 18.006], [0.938, 0.03, 17.434], [6.637, 9.442, 19.96], [1.58, 9.389, 19.752], [9.379, 6.063, 19.602], [6.751, 0.632, 17.996], [4.258, 4.601, 17.644], [9.08, 1.373, 18.847], [8.407, 2.434, 23.534], [5.594, 5.933, 23.466], [0.347, 2.431, 23.477], [2.835, 4.18, 21.717], [9.478, 4.43, 12.742], [6.494, 0.838, 14.918], [10.493, 7.291, 16.309], [4.085, 6.45, 11.836], [8.724, 10.05, 16.53], [2.7, 4.314, 14.812], [4.078, 1.501, 13.645], [10.424, 10.176, 15.978], [9.484, 9.406, 19.648], [7.733, 2.345, 18.16], [10.166, 2.866, 11.943], [0.981, 4.356, 17.72], [4.502, 3.661, 15.27], [6.639, 5.787, 19.655], [9.649, 3.56, 14.244], [3.807, 7.632, 17.804], [1.338, 3.058, 15.155], [3.079, 7.865, 11.747], [0.336, 2.147, 13.881], [8.151, 1.005, 15.51]]}, "structure_after_r2SCAN": {"cell_angstrom": [10.5, 10.5, 29.0], "elements": "Si Si O O O O O Si O O Si O O O Si O O O Si O O Si Si O O O O Si O O O O Si O Si O Si O Si O O O O O Si O Si Si Si O O Si Si O O O O O O Si O O O O O Si O Si Si O Si O O O O Hf O Hf Hf Hf O O O O O O Hf Hf Hf O O O Hf Hf Hf O O O O O Hf O O O O Hf Hf O O Hf O Hf O O O Hf Hf O O O Hf Hf O O Hf O Hf Hf O Hf O Hf O O O O O O O O O O O O Al O Ga O O Ga O Al O Al O O O O O O O Ga Al Ga", "tags": "00011101010000001100100100011011000111101101111110000000010110110001011022212212211211211212211211212222111122221212121212111122212211111111222211111111111111111111", "positions_angstrom": [[7.484, 8.54, 6.431], [7.099, 0.85, 6.419], [1.597, 6.34, 6.088], [5.642, 0.239, 12.05], [5.263, 4.196, 12.259], [8.305, 0.081, 11.672], [4.735, 9.194, 9.097], [1.489, 10.048, 12.568], [6.748, 2.186, 5.553], [0.46, 10.391, 11.369], [2.865, 2.581, 6.556], [6.34, 3.605, 7.663], [8.898, 7.745, 6.477], [1.711, 3.65, 6.119], [1.023, 4.974, 6.73], [5.766, 0.5, 7.319], [2.629, 4.541, 12.798], [7.837, 4.794, 12.104], [5.43, 6.338, 6.194], [4.28, 2.982, 5.916], [7.002, 2.416, 11.317], [6.027, 9.98, 8.569], [9.657, 0.68, 8.249], [5.666, 3.016, 16.946], [5.428, 6.012, 7.809], [2.886, 7.628, 8.045], [1.308, 4.886, 8.332], [3.849, 4.866, 11.81], [1.074, 6.538, 10.719], [9.919, 5.189, 6.538], [6.697, 0.364, 9.705], [9.189, 5.839, 15.984], [6.574, 5.019, 8.446], [10.076, 2.051, 9.044], [5.82, 3.424, 6.122], [1.616, 2.67, 10.34], [6.914, 0.81, 11.226], [1.303, 0.723, 13.596], [0.214, 7.239, 11.952], [6.456, 7.503, 5.764], [3.859, 1.603, 10.717], [10.085, 4.539, 10.078], [7.07, 8.876, 7.979], [1.383, 8.286, 12.658], [6.646, 4.015, 11.44], [6.435, 4.694, 9.982], [5.126, 4.408, 16.275], [4.144, 0.846, 12.158], [9.518, 9.791, 10.928], [3.097, 2.569, 8.155], [2.08, 8.963, 5.959], [1.762, 10.338, 6.79], [2.645, 7.499, 6.44], [8.332, 1.097, 7.439], [2.472, 10.2, 8.233], [7.482, 9.965, 5.619], [10.321, 6.966, 8.489], [2.439, 8.698, 10.326], [4.007, 6.961, 5.751], [0.48, 5.768, 9.42], [3.158, 9.95, 12.326], [2.395, 1.121, 6.035], [9.423, 9.997, 9.332], [3.603, 4.243, 10.29], [0.201, 0.15, 7.119], [9.241, 6.435, 7.368], [7.943, 5.784, 8.059], [0.064, 2.961, 10.31], [3.154, 8.936, 8.967], [9.557, 8.224, 11.382], [3.108, 2.77, 9.795], [5.884, 4.93, 5.466], [5.165, 4.311, 21.22], [5.168, 7.811, 21.214], [7.693, 0.818, 21.415], [-0.291, 7.827, 19.118], [7.69, 7.816, 21.412], [3.909, 0.811, 22.798], [4.969, 0.891, 19.125], [9.158, 4.314, 22.81], [2.439, 7.808, 21.405], [3.814, 9.707, 19.099], [3.69, 6.026, 19.417], [-0.082, 0.824, 21.216], [10.229, 6.042, 12.86], [0.946, 7.691, 17.43], [3.91, 4.309, 22.803], [4.756, 4.215, 19.211], [-0.119, 0.773, 19.071], [5.199, 2.563, 23.178], [8.869, 7.886, 17.43], [-0.086, 4.311, 21.227], [9.159, 7.814, 22.798], [7.62, 6.195, 17.71], [-0.353, 4.424, 19.178], [2.759, 2.557, 23.232], [0.054, 8.754, 14.965], [3.537, 0.394, 16.624], [-0.05, 9.566, 23.161], [8.219, 2.602, 16.242], [1.327, 9.562, 21.693], [-0.084, 7.81, 21.216], [2.443, 0.814, 21.407], [2.76, 9.559, 23.219], [1.037, 6.04, 19.518], [7.59, 9.61, 18.025], [2.287, 6.025, 17.675], [9.564, 0.992, 14.483], [8.009, 6.069, 23.231], [9.162, 0.815, 22.801], [5.169, 0.821, 21.218], [1.323, 2.561, 21.706], [6.318, 5.456, 16.266], [5.198, 9.562, 23.165], [8.428, 4.144, 18.034], [6.575, 6.064, 21.703], [9.751, 3.937, 16.014], [7.69, 4.314, 21.424], [0.666, 2.588, 19.556], [2.76, 6.064, 23.229], [4.868, 7.745, 19.069], [6.577, 9.566, 21.702], [3.784, 2.497, 19.2], [2.069, 5.852, 15.656], [4.562, 1.647, 15.414], [6.371, 2.703, 19.5], [3.907, 7.809, 22.793], [1.322, 6.058, 21.706], [8.011, 9.565, 23.23], [2.417, 9.523, 17.66], [-0.051, 6.066, 23.177], [6.575, 2.565, 21.708], [6.378, 7.933, 17.725], [0.608, 0.146, 17.141], [6.278, 9.591, 19.651], [1.202, 9.518, 19.465], [9.007, 6.21, 19.308], [6.358, 0.769, 17.664], [3.975, 4.838, 17.342], [8.692, 1.468, 18.563], [8.011, 2.564, 23.237], [5.198, 6.063, 23.17], [-0.049, 2.561, 23.18], [2.439, 4.31, 21.42], [9.42, 4.493, 12.606], [6.199, 0.998, 14.72], [10.158, 7.39, 16.017], [4.094, 6.498, 11.788], [8.421, 10.169, 16.252], [2.422, 4.414, 14.612], [3.876, 1.614, 13.521], [10.118, 10.266, 15.677], [9.117, 9.533, 19.352], [7.368, 2.482, 17.889], [10.157, 2.858, 11.91], [0.668, 4.482, 17.475], [4.227, 3.779, 15.054], [6.265, 5.907, 19.336], [9.41, 3.602, 14.08], [3.457, 7.776, 17.527], [1.105, 3.14, 14.969], [3.089, 7.918, 11.758], [0.156, 2.175, 13.716], [7.876, 1.131, 15.238]]}, "run_times": ["melt and quench of 2 cells with the learned potential PET-MAD, 64 runs (164 atoms): 2,013 to 5,082 s each on 4 vCPUs (AMD EPYC, Intel Xeon).", "r²SCAN relaxation, 128 runs (164 atoms): 107 to 628 s each on 16 vCPUs (AMD EPYC, Intel Xeon).", "HSE06 single point, 4 runs (164 atoms): 346 to 918 s each on 16 vCPUs (AMD EPYC, Intel Xeon)."]}